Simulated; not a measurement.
{"formula": "Ti4Co3Cu", "space_group": "Pmmm", "property": "magnetic moments under pressure", "method": {"name": "r²SCAN, from cells of slightly less and more volume with the shape and atoms relaxed, at 0 K", "program": "dft", "known_error": "In our tests of r²SCAN on three strongly magnetic metals, the net moment's fall with pressure was within 12% of the measured one in two of them, but three times too small in YFe₂, and in 29 crystals whose d ln m/d ln V was 1 or more, another meta-GGA found no magnetic order in half, and typically differed by a factor of two in the rest."}, "notes": ["The remaining notes are on the crystal's structure and ground state.", "r²SCAN puts the magnetic metals Cr, Fe and Co too low in energy beside many of their compounds, so one that has been made can seem unstable, most of all where that element is among its competing phases.", "r²SCAN can give a metal moments that are too large, or that the real one lacks, and can choose the wrong order."], "values": {"log_moment_slope_with_log_volume": 1.86, "hydrostatic_bulk_modulus_GPa": 152}, "structure": {"cell": {"a": 3.006, "b": 4.267, "c": 8.497}, "sites": [["Ti", "1a", 0, 0, 0], ["Ti", "1c", 0, 0, 0.5], ["Ti", "2r", 0, 0.5, 0.2459], ["Co", "1f", 0.5, 0.5, 0], ["Co", "2s", 0.5, 0, 0.2494], ["Cu", "1h", 0.5, 0.5, 0.5]], "relaxed_in": "r²SCAN", "starting_structure": "a calculated one from the Alexandria database"}, "ground_state": {"method": "r²SCAN", "program": "dft", "energy_above_hull_meV_per_atom": 32, "magnetic_order": "ferrimagnetic"}, "notes_on_the_results": {"notes": ["With 2% less and more volume (steps of 0.02 in ln V), and the shape and atoms relaxed, in the same magnetic order, the pressure changes by +3.17 and −2.91 GPa, which is a bulk modulus of 152 GPa. Each 1% of volume changes a by 0.37%, b by 0.32% and c by 0.31%.", "The integral of the spin density's size, which is 0.90 μB per atom, changes by −3.82% when squeezed and by +3.61% when stretched, so d ln m/d ln V is 1.86. The net moment changes by +0.006 and +0.002 μB per formula unit."]}, "run_times": {"this_property": ["r²SCAN relaxation in a fixed cell, 6 runs (8 atoms, 800 k-points, spin-polarised): from 17 s to 46 s (both of those: 3 steps) on 16 vCPUs, summing to 3.3 min."]}}